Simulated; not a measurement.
{"formula": "SrCaMg2F8", "space_group": "I-4", "property": "point defect", "of": {"defect": "Mg on Ca's site"}, "method": {"name": "r²SCAN supercell at one k-point, searched from several starting structures in PBEsol, corrected for its size, and set against HSE06's band edges", "program": "VASP 6.6.1, with our DFT code for the band edges and the permittivity, and pydefect 0.10.1 for the correction"}, "notes": ["Charges from +2 to −2 were calculated, in a supercell of 60 atoms whose images lie 10.1 Å apart. There, at one mean-value k-point, away from Γ, VASP relaxed eleven defect structures with PBEsol, and then, with r²SCAN, the best at each charge that the defect held. A relaxation stops, often at its first step in the second functional, once it is predicted to gain under 4 meV more in the first or 8 meV in the second, and that gain is counted. One that runs out of steps may have up to 50 meV left. The size correction (after Kumagai and Oba) uses a static permittivity of 10.6 to 13.9 by axis.", "An electron that might trap itself beside it wasn't sought.", "The remaining notes are on the crystal's structure and ground state.", "The gap of a halide in r²SCAN is typically 25 to 35% too narrow, by our tests."], "caution": "Some of these results are doubtful; see the notes after them.", "structure": {"cell": {"a": 5.33, "c": 11.206}, "sites": [["Sr", "2a", 0, 0, 0], ["Ca", "2c", 0, 0.5, 0.25], ["Mg", "2b", 0, 0, 0.5], ["Mg", "2d", 0, 0.5, 0.75], ["F", "8g", 0.165, 0.252, 0.4089], ["F", "8g", 0.1827, 0.749, 0.8346]], "relaxed_in": "r²SCAN", "starting_structure": "a calculated one from the Alexandria database"}, "values": {"stable_charges": null, "transition_levels": null, "formation_energy_with_fermi_level_at_valence_band_top_eV": null, "formation_energy_with_fermi_level_in_mid_gap_eV": null}, "ground_state": {"method": "r²SCAN", "program": "our DFT code", "energy_above_hull_meV_per_atom": 67, "magnetic_order": "none"}, "notes_on_the_results": {"notes": ["The band edges are HSE06's, by our DFT code, 9.2 eV apart. Aligned by the mean electrostatic potential, HSE06's valence-band top lies 1.07 eV below r²SCAN's, and its conduction-band bottom 0.33 eV above r²SCAN's, whose gap is 7.75 eV with the supercell's settings. Unless it is said below, a deep level stays put while those edges move, so its depth changes by that edge's shift.", "The defect's levels aren't settled, since at a charge of +2, 0 and −2 the whole cell rearranged. Started from the same rearrangement, the perfect supercell gains nothing that matters in PBEsol, so the rearrangement is the defect's own, and reaches too far for this cell.", "These further numbers aren't settled. States at a charge of +2, 0 and −2 aren't counted, since the whole cell rearranged. If they are counted, then by r²SCAN's own states, at +2, 0 and −2, (+2/0) lies 1.41 eV above the valence-band top, and (0/−2) lies 0.72 eV below the conduction-band bottom. The formation energy in mid-gap is then 0.64 eV, under the conditions of growth that favour the defect most."], "on_the_method": {"known_error": "This sort of defect wasn't checked systematically, but donors' levels deeper than 0.1 eV were 0.4 eV from measured ones on average, and anion vacancies' 0.6 eV; formation energies were 0.5 eV off for Schottky and Frenkel pairs, nearly all in halides, and a like calculation of neutral oxygen vacancies was 0.8 eV off."}}, "run_times": {"this_property": ["Our DFT code, r²SCAN single point (12 atoms, 75 k-points): 9 s on 4 vCPUs (Intel Xeon).", "Our DFT code, HSE06 single point with band energies (12 atoms, 32 k-points, bands at 1 k-point): 19 s on 16 vCPUs (AMD EPYC).", "Our DFT code, r²SCAN single point with band energies (12 atoms, 128 k-points, bands at 4 k-points): 15 s on 4 vCPUs (Intel Xeon).", "Our DFT code, r²SCAN DFPT Γ-point phonons, permittivity and Born charges with their ground state (12 atoms, 75 k-points, further k-points of its own for the field's response): 37 s on 16 vCPUs (Intel Xeon).", "pydefect, finite-size charge corrections, 10 runs: 1 to 3 s each on 4 vCPUs (AMD EPYC), summing to 19 s.", "Its runs, timed or not, include those on the perfect crystal, and any on an element, but not those behind its hull of competing phases."]}}